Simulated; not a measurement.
{"formula": "Ca3AsN", "space_group": "Pnma", "property": "electric field gradients and quadrupole couplings", "method": {"name": "r²SCAN", "program": "dft", "known_error": "In our tests on 74 crystals, 83 quadrupole couplings of various elements lay typically 10% from the measured ones, and within 25% four times in five, though small ones can be far off."}, "notes": ["The gradients are for atoms at rest. Vzz is the tensor's principal value of largest size. A coupling is the size of eQVzz/h, for the isotope's tabulated quadrupole moment Q (Stone, IAEA, INDC(NDS)-0833, 2021). A site's number counts its element's sites in the structure's order.", "The remaining notes are on the crystal's structure and ground state.", "The gap in r²SCAN is typically 20 to 30% too narrow, by our tests."], "caution": "Some of these results are doubtful; see the notes after them.", "structure": {"cell": {"a": 6.699, "b": 9.502, "c": 6.701}, "sites": [["Ca", "4c", 0.0062, 0.25, 0.0396], ["Ca", "8d", 0.2186, 0.0204, 0.7186], ["As", "4c", 0.4834, 0.25, -0.0019], ["N", "4a", 0, 0, 0]], "relaxed_in": "r²SCAN", "starting_structure": "a measured one from the Crystallography Open Database"}, "values": {"sites": {"Ca1": {"Vzz_1e21_V_per_m2": -9.85, "asymmetry": 0.07, "isotope": "43Ca", "quadrupole_coupling_size_MHz": 9.72, "highest_NQR_line_MHz": 2.08}, "Ca2": {"Vzz_1e21_V_per_m2": -9.43, "asymmetry": 0.03, "isotope": "43Ca", "quadrupole_coupling_size_MHz": 9.3, "highest_NQR_line_MHz": 1.99}, "As": {"Vzz_1e21_V_per_m2": 2.97, "asymmetry": 0.74, "Vzz_axis": "at 85° to its shortest bond (to Ca)", "isotope": "75As", "quadrupole_coupling_size_MHz": 22.3, "highest_NQR_line_MHz": 12.1}, "N": {"Vzz_1e21_V_per_m2": -0.178, "asymmetry": 0.86, "isotope": "14N", "quadrupole_coupling_size_MHz": 0.088, "highest_NQR_line_MHz": 0.085}}}, "ground_state": {"method": "r²SCAN", "program": "dft", "energy_above_hull_meV_per_atom": 0, "magnetic_order": "none"}, "notes_on_the_results": {"notes": ["By Löwdin's projections, As's p orbital along the axis of Vzz holds 1.41 electrons, and the two across it 1.43 each on average. These counts move charge from anions to cations, so they compare only between sites with like neighbours, and to about 0.03 electron. In our tests an imbalance of under 0.2 electron followed the gradient poorly.", "Where the asymmetry is near 1, Vzz's sign and axis say little."]}, "run_times": {"this_property": ["r²SCAN single point with electric field gradients (20 atoms, 96 k-points): 17 s on 4 vCPUs (AMD EPYC).", "r²SCAN single point (20 atoms, 96 k-points): 29 s on 4 vCPUs (AMD EPYC).", "Together these used 3.1 vCPU-minutes."]}}